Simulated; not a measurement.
{"formula": "FeBO3", "space_group": "R-3c", "property": "relaxed structure and ground state", "method": {"name": "LAK", "program": "VASP 6.6.1", "in_general": "The crystal is relaxed with density functional theory in VASP, a plane-wave PAW code, using LAK, a meta-GGA functional, with spin. DFT starts from a learned potential's guess (PET-MAD or PET-OMat) where that lies near the starting structure, and from the starting structure too where the guess goes far. A few collinear magnetic orders are tried wherever a moment survives, and the relaxation keeps the starting symmetry unless such an order lowers it. All this is at 0 K, for perfectly ordered crystals, without zero-point energy, spin–orbit coupling, a Hubbard U or long-range dispersion forces. VASP gives the energies, forces and stresses, and our own optimiser moves the atoms and the cell, with the stress corrected for the finite cutoff."}, "values": {"volume_Å3_per_atom": 9.17, "density_g_per_cm3": 4.15, "formation_energy_eV_per_atom": -2.206, "band_gap_eV": 2.12, "least_direct_gap_eV": 2.12, "magnetic_order": "antiferromagnetic", "net_spin_moment_μB_per_formula_unit": 0.0, "largest_atomic_spin_moment_μB": 4.03}, "structure": {"cell": {"a": 4.653, "c": 14.668}, "sites": [["Fe", "6b", 0, 0, 0], ["B", "6a", 0, 0, 0.25], ["O", "18e", 0.2965, 0, 0.25]], "relaxed_in": "LAK", "starting_structure": "a measured one from the Crystallography Open Database", "before_relaxation": {"space_group": "R-3c", "cell": {"a": 4.626, "c": 14.493}, "sites": [["Fe", "6b", 0, 0, 0], ["B", "6a", 0, 0, 0.25], ["O", "18e", 0.2981, 0, 0.25]]}}, "measured": ["Measured at an unlisted temperature: a = 4.626 Å and c = 14.493 Å (Diehl, Solid State Communications, 1975; COD 1511131). The relaxed volume is 2.4% larger. In the measured cell, the relaxed fractional coordinates put every atom within 0.01 Å of its measured place."], "notes_on_the_results": {"notes": ["Relaxed FeBO₃: space group R-3c, 10 atoms in the primitive cell, 9.17 Å³ per atom, 4.15 g/cm³", "Neighbours: Fe has 6 O at 2.05 Å [FeO₆ octahedron]. B has 3 O at 1.38 Å. O has 1 B at 1.38 Å and 2 Fe at 2.05 Å. The shortest Fe–Fe distance is 3.63 Å.", "Formation energy: −2.206 eV per atom, from ferromagnetic bcc Fe (space group Im-3m), α-rhombohedral B (space group R-3m) and O₂ molecules.", "Magnetism: antiferromagnetic, with no net moment. Spins are opposed in all of the Fe–Fe pairs at 3.63 Å and in none at 4.65 Å. The spins form alternating (001) layers, 2.4 Å apart. The moments within atomic spheres, whose radii are about 0.4 of each atom's shortest bond and so grow with it, are Fe ±4.03 μB.", "This is the lowest state found from seven collinear starts. On the structure relaxed from parallel spins, rougher runs with fewer k-points give the states these energies in meV per Fe, by the share of Fe–Fe pairs that are opposed: this order (all at 3.64 Å and none at 4.67 Å), −127; 2/3 at 3.64 Å and 2/3 at 4.67 Å, −85; half at 3.64 Å and 2/3 at 4.67 Å, −69; half at 3.64 Å and none at 4.67 Å, −67; parallel, 0. With each relaxed and with the full k-points, this state lies 130 meV per Fe below parallel spins. The list leaves out further states, from −54 up.", "Band gap (LAK): 2.12 eV, direct, at the zone-boundary point k = (0.5, 0, 0.5). Here k is in the reciprocal axes of the conventional cell."]}, "run_times": {"this_calculation": ["VASP, LAK single point, 9 runs: from 91 s (10 atoms, 4×4×4 k-mesh, light settings) to 11 min (20 atoms, 32 k-points, spin-polarised, light settings) on 4 vCPUs (AMD EPYC), summing to 59 min.", "VASP, LAK single point (10 atoms, 245 k-points, spin-polarised): 3.2 min on 16 vCPUs (Intel Xeon).", "The learned potential PET-OMat, finite-difference Hessian to precondition DFT's relaxation, 2 runs (10 atoms): 7 s each on 4 vCPUs (Intel Xeon).", "VASP, LAK relaxation, 2 runs (10 atoms, 4×4×4 k-mesh, spin-polarised, 3 steps): 3.5 to 4.2 min each on 16 vCPUs.", "VASP, LAK single point with band energies (10 atoms, 245 k-points, bands at 188 k-points, spin-polarised): 7.3 min on 16 vCPUs (AMD EPYC).", "Together these used 8.8 vCPU-hours."]}}